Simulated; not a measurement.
{"formula": "IrPdZnSn", "space_group": "I-4m2", "property": "Bader charges", "method": {"name": "r²SCAN, with Bader's analysis of the density", "program": "our DFT code", "known_error": "In our tests on over 100 crystals, our DFT code's and VASP's mean charges of an element differed by 0.01 e in the median, and by about 0.3 e at most, in perchlorates, where our DFT code's match a calculation with all the electrons."}, "notes": ["A Bader charge is not an oxidation state: in a salt it's usually smaller, and in an alloy it also counts how the atoms share the space.", "Our own script averages the atoms' charges, and gives any maximum of the density on a bond between two like atoms of a non-metal or metalloid to those atoms.", "Electrons between the atoms, as in an electride, count as an atom's unless the density has a maximum there.", "The values leave out spin–orbit coupling."], "structure": {"cell": {"a": 4.158, "c": 7.194}, "sites": [["Ir", "2a", 0, 0, 0], ["Pd", "2b", 0, 0, 0.5], ["Zn", "2c", 0, 0.5, 0.25], ["Sn", "2d", 0, 0.5, 0.75]], "relaxed_in": "r²SCAN", "starting_structure": "a calculated one from the Alexandria database"}, "values": {"mean_charges_e": {"Ir": -1.0, "Pd": -0.41, "Zn": 0.56, "Sn": 0.85}, "mean_basin_volumes_Å3": {"Ir": 19.9, "Pd": 16.2, "Zn": 11.1, "Sn": 14.9}}, "ground_state": {"method": "r²SCAN", "program": "our DFT code", "energy_above_hull_meV_per_atom": 111, "magnetic_order": "none"}, "run_times": {"this_property": ["Our DFT code, r²SCAN single point with Bader charges (4 atoms, 3,456 k-points): 43 s on 4 vCPUs (Intel Xeon)."]}}